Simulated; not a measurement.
{"formula": "AuAsAt", "space_group": "P-1", "property": "effective masses", "method": {"name": "r²SCAN+rVV10 without spin–orbit coupling or phonons, as the bare bands' conductivity masses, averaged over each edge's carriers at 300 K", "program": "The DFT code and BoltzTraP2 26.3.1", "known_error": "Without spin–orbit coupling, masses in compounds of Tl, Pb, Bi, Po or At can be far off, and in our tests on two lead chalcogenides were about four times the measured ones or more."}, "notes": ["A carrier's mass is the harmonic mean over directions.", "The distance to the next band is the least at one k-point, among the states within 0.1 eV of the edge.", "Spin–orbit coupling on its heavy atoms can change the masses markedly.", "Coordinates of k are in the reciprocal axes of the conventional cell.", "The remaining notes are on the crystal's structure and ground state.", "Nearly all the compounds of At from which the hull is built are copies of like elements' compounds, so a missing competing phase is likelier than usual.", "Spin–orbit coupling, left out unless a result names it, is strong in At. In our r²SCAN tests it raised four astatides' formation energies by 0.2 eV per At atom, lowered KAtF₄'s by as much, and narrowed the astatides' gaps by up to 0.9 eV.", "With spin–orbit coupling a gap in r²SCAN+rVV10 is usually too narrow, so it needn't be nearer the real one than the gap without."], "caution": "Some of these results are doubtful; see the notes after them.", "values": {"electron_mass_mₑ": 0.43, "electron_masses_by_direction_mₑ": {"at 17° from [1−1−1]": 0.19, "at 28° from a": 0.77, "at 25° from the normal to the ac plane": 1.9}, "electron_mass_within_layers_mₑ": 0.53, "electron_density_of_states_mass_mₑ": 1.6, "effective_density_of_conduction_states_at_300_K_per_cm3": 4.9e+19, "conduction_bottom_at": "near k = (0.42, 0.41, 0.41)", "distance_to_the_next_conduction_band_eV": 0.92, "hole_mass_mₑ": 0.48, "hole_masses_by_direction_mₑ": {"at 28° from [110]": 0.27, "at 11° from [1−10]": 0.48, "at 15° from c": 1.9}, "hole_mass_within_layers_mₑ": 0.4, "hole_density_of_states_mass_mₑ": 0.97, "effective_density_of_valence_states_at_300_K_per_cm3": 2.4e+19, "valence_top_at": "near k = (0.05, −0.17, 0.17)", "distance_to_the_next_valence_band_eV": 0.65}, "structure": {"cell": {"a": 4.24, "b": 4.671, "c": 9.948, "alpha": 79.8, "beta": 80.67, "gamma": 76.9}, "sites": [["Au", "2i", 0.1168, 0.3145, 0.3259], ["As", "2i", 0.2613, 0.6638, 0.4549], ["At", "2i", 0.2891, 0.813, 0.848]], "relaxed_in": "r²SCAN+rVV10", "starting_structure": "a guess, made by putting other elements into another crystal's structure, with its cell estimated from like compounds, by learned potentials and a fit to DFT's volumes"}, "ground_state": {"method": "r²SCAN+rVV10", "program": "dft", "energy_above_hull_meV_per_atom": 42, "magnetic_order": "none"}, "notes_on_the_results": {"notes": ["HSE06 puts the conduction bottom near k = (0.36, 0.01, −0.26), so the electrons' masses may differ from these.", "The remaining notes are on the crystal's structure and ground state.", "At its size, the gap in r²SCAN+rVV10 is typically 20 to 40% too narrow, by our tests, and can be under half the real one."]}, "run_times": {"this_property": ["r²SCAN+rVV10 single point with band energies, 5 runs (6 atoms, 160 k-points): from 22 s to 41 s (both of those: bands at 320 k-points) on 16 vCPUs, summing to 2.5 min.", "r²SCAN+rVV10 single point with band energies (6 atoms, 160 k-points, bands at 2 k-points): 68 s on 4 vCPUs (Intel Xeon).", "BoltzTraP2, band interpolation and Boltzmann transport (6 atoms, 2 bands, 642 irreducible k-points): 9 s on 4 vCPUs (Intel Xeon).", "Together these used 45 vCPU-minutes."]}}